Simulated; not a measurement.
{"formula": "AgMgPuCl6", "space_group": "P-31c", "property": "Bader charges", "method": {"name": "r²SCAN+U (U = 1 eV on Pu), with Bader's analysis of the density", "program": "our DFT code", "known_error": "In our tests on over 100 crystals, our DFT code's and VASP's mean charges of an element differed by 0.01 e in the median, and by about 0.3 e at most, in perchlorates, where our DFT code's match a calculation with all the electrons."}, "notes": ["A Bader charge is not an oxidation state: in a salt it's usually smaller, and in an alloy it also counts how the atoms share the space.", "Our own script averages the atoms' charges, and gives any maximum of the density on a bond between two like atoms of a non-metal or metalloid to those atoms.", "The values leave out spin–orbit coupling.", "The remaining notes are on the crystal's structure and ground state.", "r²SCAN+U can choose the wrong magnetic order, or give one to a crystal that really has none."], "caution": "The crystal's structure or ground state is in some doubt; see the notes after the results.", "values": {"mean_charges_e": {"Ag": 0.68, "Mg": 1.74, "Pu": 2.07, "Cl": -0.75}, "mean_basin_volumes_Å3": {"Ag": 20.6, "Mg": 5.5, "Pu": 20.6, "Cl": 30.8}}, "structure": {"cell": {"a": 6.72, "c": 11.866}, "sites": [["Ag", "2b", 0, 0, 0], ["Mg", "2c", "1/3", "2/3", 0.25], ["Pu", "2d", "2/3", "1/3", 0.25], ["Cl", "12i", 0.0256, 0.3598, 0.1289]], "relaxed_in": "r²SCAN+U (U = 1 eV on Pu)", "starting_structure": "a calculated one from the Alexandria database"}, "ground_state": {"method": "r²SCAN+U", "program": "our DFT code", "energy_above_hull_meV_per_atom": 40, "magnetic_order": "ferromagnetic", "kind_of_order_is_decided_in_this_method": false}, "notes_on_the_results": {"notes": ["The remaining notes are on the crystal's structure and ground state.", "The ground state's moments on plutonium are the spins alone, without the orbital moments that spin–orbit coupling brings. The real moments on plutonium, and their order, may be quite different, or they may vanish.", "The magnetic order is undecided, since the lowest states are too close to rank with confidence.", "An order of the f orbitals strains the crystal by up to 0.5%, which is averaged out in the structure that is given."]}, "run_times": {"this_property": ["Our DFT code, r²SCAN+U single point with Bader charges (18 atoms, 108 k-points, spin-polarised): 2.0 min on 16 vCPUs (Intel Xeon)."]}}